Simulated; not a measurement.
{"formula": "Lu3Al5O12", "space_group": "Ia-3d", "property": "point defect", "of": {"defect": "F on O's site"}, "method": {"name": "r²SCAN supercell at one k-point, searched from several starting structures in PBEsol, corrected for its size, and set against HSE06's band edges", "program": "VASP 6.6.1, with our DFT code for the band edges and the permittivity, and pydefect 0.10.1 for the correction", "known_error": "Twenty donors' levels were 0.15 eV from measured ones on average, but the seven deeper than 0.1 eV were 0.4 off and the worst 1.4; formation energies were 0.5 eV off for Schottky and Frenkel pairs, nearly all in halides, and a like calculation of neutral oxygen vacancies was 0.8 eV off."}, "notes": ["Charges from +1 to −1 were calculated, in a supercell of 80 atoms whose images lie 10.3 Å apart. There, at one mean-value k-point, away from Γ, VASP relaxed eleven defect structures with PBEsol, and then, with r²SCAN, the best at each charge that the defect held. A relaxation stops, often at its first step in the second functional, once it is predicted to gain under 4 meV more in the first or 8 meV in the second, and that gain is counted. One that runs out of steps may have up to 50 meV left. The size correction (after Kumagai and Oba) uses a static permittivity of 11.7.", "The remaining notes are on the crystal's structure and ground state.", "The gap in r²SCAN is typically 20 to 30% too narrow, by our tests."], "caution": "Some of these results are doubtful; see the notes after them.", "values": {"host_band_gap_eV": 6.64, "stable_charges": [1, 0], "further_charges_may_be_stable": true, "transition_levels": [{"charges": "+1/0", "above_valence_band_eV": null, "below_conduction_band_eV": null}], "formation_energy_with_fermi_level_at_valence_band_top_eV": {"+1": -3.88, "0": null, "-1": 8.99}, "formation_energy_with_fermi_level_in_mid_gap_eV": -0.56, "growth_for_these_energies": {"favours_the_defect": "most", "chemical_potentials_from_elements_at_0_K_eV": {"F": -5.32, "O": -5.49}, "in_equilibrium_with": ["solid Al₂O₃ from the Materials Project", "solid LuAl₃ from the Materials Project", "solid Lu₃O₂F₅ from the Materials Project"]}, "unpaired_electrons": {"+1": 0, "0": 1}}, "structure": {"cell": {"a": 11.898}, "sites": [["Lu", "24c", 0.125, 0, 0.25], ["Al", "16a", 0, 0, 0], ["Al", "24d", 0.375, 0, 0.25], ["O", "96h", 0.0298, 0.0522, 0.6495]], "relaxed_in": "r²SCAN", "starting_structure": "a calculated one from the Materials Project"}, "ground_state": {"method": "r²SCAN", "program": "our DFT code", "energy_above_hull_meV_per_atom": 0, "magnetic_order": "none"}, "notes_on_the_results": {"notes": ["Aligned by the mean electrostatic potential, HSE06's valence-band top lies 1.00 eV below r²SCAN's, and its conduction-band bottom 0.35 eV above r²SCAN's, whose gap is 5.29 eV with the supercell's settings. Unless it is said below, a deep level stays put while those edges move, so its depth changes by that edge's shift.", "It isn't known whether the defect can turn negative.", "At a charge of +1, it has 2 Al at 1.79 to 2.08 Å and 2 Lu at 2.42 to 2.66 Å, where O had 2 Al at 1.76 to 1.92 Å and 2 Lu at 2.28 to 2.40 Å. At a charge of 0 the defect has the localised electron. It is shared by two Lu, which close from 3.58 to 3.38 Å and hold 31% and 26% of its orbital.", "At a charge of −1 it or the atoms near it can rearrange, but the best such structure that was found misses being stable by 0.26 eV where it comes nearest: it has 2 Al at 1.97 to 2.50 Å and 2 Lu at 2.28 to 2.56 Å, where O had 2 Al at 1.76 to 1.92 Å and 2 Lu at 2.28 to 2.40 Å, and one Al atom has moved 0.8 Å away from the defect's site.", "The following capture's numbers are only for information, and aren't settled, since the energy of one of its two charges isn't. At a charge of 0 the defect can capture a hole from the valence-band top, which frees 5.98 eV. The atoms then move, by 2.8 amu^½ Å in mass-weighted distance, and give 0.97 eV to phonons, so the emission peaks at 5.01 eV. Of that relaxation, 0.38 eV is the correction for the cell's size, mostly for the ions' polarisation beyond it. The motion and its forces are only those within the cell. By the forces that set off that motion, the phonons' mean energy is 60 meV, and so the Huang–Rhys factor is 16. That makes the band 0.57 eV wide at half its height in the cold, and 0.63 eV at 300 K. The two states' parabolas cross 6.4 eV up, which is the classical barrier to capture without light. Any error in HSE06's gap passes into these energies.", "At a charge of 0 the electron is loosely trapped. In our tests such ones came out up to 1.1 eV deeper than in HSE06, so that charge's energy and levels aren't settled.", "These numbers aren't settled, and are only for information. With the Fermi level at the valence-band top, the formation energy came out at 2.10 eV at a charge of 0. A localised carrier's energy is from an orbital of the distorted cell without it, and moves with its band edge from r²SCAN to HSE06. Counted from the valence-band top, the runs put the level (+1/0) at 5.98 eV.", "F₂ and O₂ are taken as no richer than at 1000 K and 1 bar, and all else is at 0 K. With the Fermi level less than 3.88 eV above the valence-band top its energy is below zero, so it would form until it had pushed the Fermi level back.", "Only the nearest neighbours are listed, so longer bonds may be left out. HSE06 often makes so wide a gap too narrow, by a few tenths of an eV or, in the widest, by over 2 eV, so levels may lie further from one edge or both than is given, and one just inside the true gap may be missed. The edges' error also passes into the formation energies of charged states, and of those with a shallow or localised carrier."]}, "run_times": {"this_property": ["Our DFT code, r²SCAN single point (80 atoms, 3×3×3 k-mesh): 28 s on 4 vCPUs (Intel Xeon 6975P-C).", "Our DFT code, HSE06 single point (80 atoms, 2×2×2 k-mesh): 4.0 min on 16 vCPUs (Intel Xeon).", "Our DFT code, r²SCAN single point with band energies (80 atoms, 3×3×3 k-mesh, bands at 4 k-points): 29 s on 4 vCPUs (AMD EPYC).", "Our DFT code, r²SCAN DFPT Γ-point phonons, permittivity and Born charges with their ground state (80 atoms, 3×3×3 k-mesh, further k-points of its own for the field's response): 3.8 min on 16 vCPUs (AMD EPYC).", "pydefect, finite-size charge corrections, 14 runs: 2 to 4 s each on 4 vCPUs, summing to 44 s.", "Its runs, timed or not, include those on the perfect crystal, and any on an element, but not those behind its hull of competing phases."]}}